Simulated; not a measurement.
{"formula": "VPt", "space_group": "Pmma", "property": "electric field gradients and quadrupole couplings", "method": {"name": "r²SCAN", "program": "dft", "known_error": "These runs use the DFT code's usual PAW data, as the ground state did."}, "notes": ["The gradients are for atoms at rest. Vzz is the tensor's principal value of largest size. A coupling is the size of eQVzz/h, for the isotope's tabulated quadrupole moment Q (Stone, IAEA, INDC(NDS)-0833, 2021). A site's number counts its element's sites in the structure's order.", "Spin–orbit coupling is left out, which can move the gradients at and beside Pt. In our tests it moved some heavy elements' by next to nothing, and Bi's in Bi₂Se₃ by over half.", "The gradients are those of the magnetic state, whose order, uneven filling of the orbitals or slight distortion can give a site a gradient or an asymmetry that the structure's symmetry forbids. Where it makes a site's atoms differ, the largest is given. An NQR line leaves out the hyperfine field of that order, which would split it.", "The remaining notes are on the crystal's structure and ground state.", "A crystal with this formula and space group has been made, but this one began from another, predicted structure, and needn't have the same arrangement of atoms.", "r²SCAN can give a metal moments that are too large, or that the real one lacks, and can choose the wrong order."], "caution": "Some of these results are doubtful; see the notes after them.", "values": {"sites": {"V1": {"Vzz_1e21_V_per_m2": -2.15, "asymmetry": 0.12, "isotope": "51V", "quadrupole_coupling_size_MHz": 2.71, "highest_NQR_line_MHz": 0.579}, "V2": {"Vzz_1e21_V_per_m2": 1.99, "asymmetry": 0.58, "isotope": "51V", "quadrupole_coupling_size_MHz": 2.5, "highest_NQR_line_MHz": 0.517}, "Pt1": {"Vzz_1e21_V_per_m2": 1.15, "asymmetry": 0.7, "Vzz_axis": "along a"}, "Pt2": {"Vzz_1e21_V_per_m2": 5.37, "asymmetry": 0.02, "Vzz_axis": "towards a neighbouring Pt"}}}, "structure": {"cell": {"a": 13.382, "b": 2.703, "c": 4.751}, "sites": [["V", "2e", 0.25, 0, -0.0039], ["V", "4i", 0.085, 0, 0.3298], ["Pt", "2f", 0.25, 0.5, 0.4894], ["Pt", "4j", 0.0834, 0.5, 0.832]], "relaxed_in": "r²SCAN", "starting_structure": "a calculated one from the Alexandria database"}, "ground_state": {"method": "r²SCAN", "program": "dft", "energy_above_hull_meV_per_atom": 34, "magnetic_order": "antiferromagnetic"}, "notes_on_the_results": {"notes": ["At Pt1, a coarser mesh of k-points changes the gradient by 8%.", "By Löwdin's projections in the DFT code, Pt1's d orbitals hold 8.88 electrons, and dxy + dx²−y² − (dxz + dyz)/2 − dz² is −0.01, with z along the axis of Vzz; Pt2's d orbitals hold 8.90 electrons, and dxy + dx²−y² − (dxz + dyz)/2 − dz² is 0.00, with z along the axis of Vzz. These counts move charge from anions to cations, so they compare only between sites with like neighbours, and to about 0.03 electron. A positive imbalance makes Vzz more positive, but uneven p orbitals, which aren't counted, often outweigh it.", "The gradient at Pt1 and Pt2 is what is left of large parts that cancel.", "At V1 and V2, a coarser mesh of k-points may change the gradient by up to a quarter, or by 0.04 × 10²¹ V/m² where it is small.", "We haven't compared a gradient at Pt1 and Pt2 with measurement, so the known error doesn't cover it.", "The remaining notes are on the crystal's structure and ground state.", "The crystal lies 34 meV per atom above another structure of this formula, one from the Materials Project in space group Pmma too but with its atoms arranged differently."]}, "run_times": {"this_property": ["r²SCAN single point with electric field gradients (24 atoms, 576 k-points, spin-polarised): 6.8 min on 16 vCPUs (Intel Xeon).", "r²SCAN single point with electric field gradients on a coarser k-mesh as a check (24 atoms, 288 k-points, spin-polarised): 97 s on 16 vCPUs (Intel Xeon).", "r²SCAN single point (24 atoms, 288 k-points, spin-polarised): 85 s on 16 vCPUs (Intel Xeon).", "Together these used 2.6 vCPU-hours."]}}